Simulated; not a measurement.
{"formula": "Tl3SnV2F9", "space_group": "P-3m1", "property": "Mössbauer parameters", "of": {"nucleus": "119Sn"}, "method": {"name": "r²SCAN", "program": "dft", "known_error": "In our tests its isomer shifts missed 27 measured ones by 0.12 mm/s on average, and its splittings were typically a quarter off, and too large for tin(II)."}, "notes": ["The parameters are for atoms at rest. Velocities are for the γ ray of 23.87 keV. They are calculated without the U, on the structure and in the magnetic order that r²SCAN+U gave. The splitting has the sign of eQVzz, for the excited level's tabulated quadrupole moment Q of −132 mb (Stone, IAEA, INDC(NDS)-0833, 2021).", "The hyperfine field rests on the calculated magnetic order, leaves out its orbital and dipolar parts, and isn't given as a value. At Sb in Pd₂MnSb it was 15% too large (Phys. Rev. C 13, OSTI 7362589).", "The isomer shift is against CaSnO₃ or SnO₂, from the density at the nucleus by a straight line that is fitted to the measured shifts of 27 sites. How well it ranks similar crystals hasn't been tested.", "Spin–orbit coupling is left out, which can move the gradients at and beside Tl and Sn. In our tests it moved some heavy elements' by next to nothing, and Bi's in Bi₂Se₃ by over half.", "The gradients are those of the magnetic state, whose order, uneven filling of the orbitals or slight distortion can give a site a gradient or an asymmetry that the structure's symmetry forbids.", "The remaining notes are on the crystal's structure and ground state.", "In our tests on five chlorides and bromides, the gap in r²SCAN with a U was up to 1.5 eV too narrow. We have tested no fluoride, whose gap may be several eV too narrow.", "With spin–orbit coupling a gap in r²SCAN+U is usually too narrow, so it needn't be nearer the real one than the gap without.", "r²SCAN+U can choose the wrong magnetic order, or give one to a crystal that really has none."], "values": {"sites": {"Sn": {"isomer_shift_mm_per_s": 4.45, "quadrupole_splitting_mm_per_s": 0.18, "Vzz_1e21_V_per_m2": -2.21, "asymmetry": 0, "Vzz_axis": "along c", "contact_hyperfine_field_T": null}}}, "structure": {"cell": {"a": 6.077, "c": 7.689}, "sites": [["Tl", "1a", 0, 0, 0], ["Tl", "2d", "1/3", "2/3", 0.3051], ["Sn", "1b", 0, 0, 0.5], ["V", "2d", "1/3", "2/3", 0.8479], ["F", "3e", 0.5, 0, 0], ["F", "6i", 0.1735, 0.8265, 0.6931]], "relaxed_in": "r²SCAN+U (U = 1 eV on V)", "starting_structure": "a calculated one from the Alexandria database"}, "ground_state": {"method": "r²SCAN+U", "program": "dft", "energy_above_hull_meV_per_atom": 90, "magnetic_order": "antiferromagnetic"}, "notes_on_the_results": {"notes": ["At Sn the calculation gives a contact hyperfine field of zero.", "By Löwdin's projections, Sn's valence shell holds 1.79 s and 0.99 p electrons, of which the p orbital along the axis of Vzz holds 0.34 electrons, and the two across it 0.32 each on average. These counts move charge from anions to cations, so they compare only between sites with like neighbours, and to about 0.03 electron. In our tests an imbalance of under 0.2 electron followed the gradient poorly. In a few test crystals an s electron was worth about +3.6 mm/s of shift, and a p electron −0.4."]}, "run_times": {"this_property": ["r²SCAN single point, 2 runs (15 atoms, spin-polarised): 18 s (36 k-points) and 33 s (144 k-points) on 4 vCPUs (Intel Xeon).", "r²SCAN single point with electric field gradients (15 atoms, 144 k-points, spin-polarised): 63 s on 4 vCPUs (Intel Xeon).", "r²SCAN single point (15 atoms, 144 k-points, spin-polarised): 91 s on 4 vCPUs (Intel Xeon).", "Together these used 14 vCPU-minutes."]}}